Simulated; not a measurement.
{"material": "amorphous Nb₀.₇Tm₀.₃O₂.₂ on Si", "family": "amorphous insulators on silicon, germanium and other cubic channels", "design": {"channel": "Si", "host": "Nb", "guest": "Tm", "share": 0.3, "nitrogen": 0}, "what": "one periodic stack of amorphous Nb₀.₇Tm₀.₃O₂.₂ and Si(001), with two interfaces", "formula": "Nb24Tm10O91Si88", "method": "A stack is periodic, with two abrupt interfaces on Si(001), and has no native oxide, interlayer, hydrogen or fixed charge. The insulator has just enough extra anions to take the electrons of the faces' cut bonds. The insulator was melted and quenched between the faces by the learned potential PET-MAD, with every mass set to 25 u, under restraints that keep the channel whole, its back bonds free of anions, the anions apart and the film unpolarised. Then r²SCAN relaxed it for up to about eight steps at one k-point, with the channel's inner planes held, and lined up the two sides by the potentials at their atoms. The insulator's edges are medians over 6 cells of the glass alone, which PET-MAD quenched and r²SCAN relaxed. They are from PBE0 with 1/ε∞ of exact exchange, in one snapshot of PET-MAD's zero-point and 300 K vibrations. The channel's edges are HSE06's at r²SCAN's lattice, with the valence edge raised as spin–orbit coupling raises r²SCAN's. The code is our DFT code, but for the channel's lattice and spin–orbit shift and the glass's ε∞, which are VASP's.", "check_against_measurements": {"summary": "This method failed its check, against internal photoemission from one group on 12 channels and photoemission from seven groups on silicon. Between channels, a change in the insulator's conduction edge over the channel's valence edge was 0.68 eV off (root mean square), where 0.5 was allowed and predicting no change gives 0.70. A change of insulator was 0.69 eV off for electrons, against 0.64, and 0.87 for holes, against 0.92. Without silica, both were about twice as far off as predicting no change. Against internal photoemission, the conduction edges of insulators other than silica lay 0.5 eV too low on silicon, on average, and 0.5 eV too high on germanium. Barriers for holes were 0.7 eV too high on average, and Al₂O₃'s and HfO₂'s on silicon 0.9 to 2.3 eV too high. Nine of the alloy channels weren't compared, SiGe among them. The channel's gap, which the barrier for electrons subtracts, is unchecked, as are the density, the permittivity and the bonds.", "properties": {}}, "known_limit": "Where our DFT code holds a lanthanide's 4f shell in the core, it uses pslibrary's PAW files with an added f projector. That projector was set by agreement with VASP, so a repeat in VASP isn't wholly independent.", "caveats": ["The potential feels no long-range field, and it sets where the ions near the interface end up, and so the interface's dipole. Melting eight pairs again in r²SCAN moved their mean barriers by up to 0.7 eV, and the standard errors leave that out.", "A stack has a gap if r²SCAN gives it over 0.3 eV at its one k-point. The others are averaged in, and the mean is unsound if they are the majority.", "The learned potential treated Tm as Lu. DFT has Tm with its 4f shell in the core, so the edges leave out any 4f levels.", "By our own rule, a cell is partly crystallised if its cations' strongest Bragg peak is over half a perfect crystal's. Glassy ones have 0.15 to 0.4 of it, and some lie between.", "The hybrid's gaps of these glasses can miss those of real films by about 2 eV either way. Silica's is 9.9 eV against a measured 8.9 (Afanas'ev and Stesmans, 2000)."], "this_stack": {"electron_barrier_ev": 1.085, "hole_barrier_ev": 3.229, "r2scan_gap_at_one_k_point_ev": 1.095}, "mean_of_all_stacks": {"electron_barrier_ev": null, "hole_barrier_ev": null, "percent_with_a_gap": 40.0}, "partly_crystallised": false, "strongest_bragg_peak_of_the_cations": 0.228, "mean_atom_of_the_channel_faces": {"bonds_to_insulator_anions": 2.0, "bonds_to_insulator_cations": 0.0, "bonds_along_the_face": 0.0, "share_with_under_four_bonds": 0.0}, "largest_force_left_ev_angstrom": 0.078, "quench_ps": 15.0, "structure_from_learned_potential": {"lattice_angstrom": [[10.88, 0.0, 0.0], [0.0, 10.88, 0.0], [0.0, 0.0, 31.251]], "sites_fractional": [["Si", 0.0165, 0.0303, 0.4294], ["Si", 0.2255, 0.2301, 0.432], ["Si", 0.9706, 0.4725, 0.4368], ["Si", 0.2751, 0.7703, 0.4393], ["Si", 0.4763, 0.9821, 0.4329], ["Si", 0.7729, 0.2556, 0.4366], ["Si", 0.5086, 0.5245, 0.4416], ["Si", 0.7208, 0.7288, 0.4419], ["Si", 0.1188, 0.3773, 0.3914], ["Si", 0.371, 0.1243, 0.3903], ["Si", 0.1228, 0.8691, 0.3953], ["Si", 0.3746, 0.6263, 0.3937], ["Si", 0.619, 0.3726, 0.3991], ["Si", 0.8738, 0.1295, 0.3864], ["Si", 0.6247, 0.8719, 0.3939], ["Si", 0.865, 0.6222, 0.3962], ["Si", 0.0014, 0.2539, 0.3457], ["Si", 0.2455, 0.995, 0.3486], ["Si", 0.9956, 0.7455, 0.3513], ["Si", 0.2494, 0.5013, 0.3496], ["Si", 0.501, 0.2514, 0.3501], ["Si", 0.7466, 0.9963, 0.3484], ["Si", 0.4999, 0.7495, 0.3488], ["Si", 0.7441, 0.4963, 0.3509], ["Si", 0.125, 0.125, 0.3046], ["Si", 0.375, 0.375, 0.3046], ["Si", 0.125, 0.625, 0.3046], ["Si", 0.375, 0.875, 0.3046], ["Si", 0.625, 0.125, 0.3046], ["Si", 0.875, 0.375, 0.3046], ["Si", 0.625, 0.625, 0.3046], ["Si", 0.875, 0.875, 0.3046], ["Si", 0.0, 0.0, 0.2611], ["Si", 0.25, 0.25, 0.2611], ["Si", 0.0, 0.5, 0.2611], ["Si", 0.25, 0.75, 0.2611], ["Si", 0.5, 0.0, 0.2611], ["Si", 0.75, 0.25, 0.2611], ["Si", 0.5, 0.5, 0.2611], ["Si", 0.75, 0.75, 0.2611], ["Si", 0.125, 0.375, 0.2176], ["Si", 0.375, 0.125, 0.2176], ["Si", 0.125, 0.875, 0.2176], ["Si", 0.375, 0.625, 0.2176], ["Si", 0.625, 0.375, 0.2176], ["Si", 0.875, 0.125, 0.2176], ["Si", 0.625, 0.875, 0.2176], ["Si", 0.875, 0.625, 0.2176], ["Si", 0.0, 0.25, 0.1741], ["Si", 0.25, 0.0, 0.1741], ["Si", 0.0, 0.75, 0.1741], ["Si", 0.25, 0.5, 0.1741], ["Si", 0.5, 0.25, 0.1741], ["Si", 0.75, 0.0, 0.1741], ["Si", 0.5, 0.75, 0.1741], ["Si", 0.75, 0.5, 0.1741], ["Si", 0.125, 0.125, 0.1305], ["Si", 0.375, 0.375, 0.1305], ["Si", 0.125, 0.625, 0.1305], ["Si", 0.375, 0.875, 0.1305], ["Si", 0.625, 0.125, 0.1305], ["Si", 0.875, 0.375, 0.1305], ["Si", 0.625, 0.625, 0.1305], ["Si", 0.875, 0.875, 0.1305], ["Si", 0.9996, 0.0007, 0.0843], ["Si", 0.2577, 0.2422, 0.0878], ["Si", 0.0004, 0.5003, 0.0887], ["Si", 0.2457, 0.7546, 0.0853], ["Si", 0.4968, 0.0045, 0.085], ["Si", 0.7485, 0.2503, 0.0854], ["Si", 0.4997, 0.4995, 0.0877], ["Si", 0.7486, 0.7535, 0.0898], ["Si", 0.1274, 0.3688, 0.0501], ["Si", 0.3766, 0.1268, 0.0367], ["Si", 0.1231, 0.8745, 0.0373], ["Si", 0.373, 0.6254, 0.0454], ["Si", 0.6238, 0.3774, 0.0422], ["Si", 0.8738, 0.1306, 0.0402], ["Si", 0.6279, 0.8775, 0.0459], ["Si", 0.8764, 0.6318, 0.0485], ["Si", 0.027, 0.2402, 0.0014], ["Si", 0.2249, 0.0246, 0.9931], ["Si", 0.9643, 0.7677, 0.9982], ["Si", 0.2542, 0.4838, 0.0063], ["Si", 0.4719, 0.2917, 0.996], ["Si", 0.7647, 0.9824, 0.0003], ["Si", 0.5284, 0.7244, 0.0069], ["Si", 0.7406, 0.5257, 0.0051], ["O", 0.1766, 0.7988, 0.6927], ["O", 0.8784, 0.3555, 0.453], ["O", 0.5116, 0.7157, 0.8449], ["O", 0.2899, 0.1023, 0.6335], ["O", 0.818, 0.073, 0.6359], ["Nb", 0.3497, 0.3751, 0.5234], ["O", 0.2624, 0.9837, 0.9445], ["O", 0.4735, 0.8735, 0.7732], ["O", 0.8786, 0.5024, 0.68], ["O", 0.2371, 0.3424, 0.642], ["Tm", 0.7455, 0.6579, 0.7], ["Tm", 0.1506, 0.085, 0.5817], ["O", 0.9112, 0.8435, 0.823], ["O", 0.5925, 0.258, 0.7837], ["Nb", 0.4622, 0.7458, 0.9023], ["O", 0.6656, 0.3776, 0.8709], ["Tm", 0.8527, 0.8891, 0.7564], ["Nb", 0.834, 0.517, 0.6035], ["Nb", 0.3322, 0.0055, 0.7783], ["O", 0.1249, 0.1246, 0.445], ["O", 0.6305, 0.963, 0.5507], ["O", 0.6333, 0.6244, 0.9927], ["O", 0.173, 0.9774, 0.766], ["O", 0.4073, 0.6091, 0.6318], ["O", 0.5063, 0.2704, 0.5153], ["O", 0.2869, 0.2185, 0.5606], ["O", 0.7618, 0.8623, 0.6939], ["Nb", 0.7223, 0.1532, 0.7942], ["O", 0.3504, 0.1672, 0.793], ["Tm", 0.4482, 0.5316, 0.6942], ["O", 0.6074, 0.1179, 0.6662], ["O", 0.329, 0.3899, 0.7319], ["O", 0.0606, 0.9846, 0.6317], ["O", 0.8968, 0.948, 0.5506], ["O", 0.5288, 0.0429, 0.4767], ["Nb", 0.6601, 0.0277, 0.6115], ["O", 0.2731, 0.2879, 0.4764], ["O", 0.3252, 0.9391, 0.8402], ["O", 0.0016, 0.3277, 0.9599], ["O", 0.0109, 0.1965, 0.5429], ["O", 0.7643, 0.7872, 0.4875], ["O", 0.796, 0.5253, 0.7606], ["Nb", 0.7587, 0.7989, 0.5501], ["O", 0.9751, 0.6905, 0.9531], ["O", 0.246, 0.7216, 0.4874], ["Nb", 0.2217, 0.9338, 0.8864], ["Nb", 0.186, 0.3545, 0.701], ["O", 0.7481, 0.1542, 0.5598], ["O", 0.6985, 0.0285, 0.9558], ["O", 0.9496, 0.7461, 0.6477], ["O", 0.7515, 0.8177, 0.8973], ["O", 0.5412, 0.9041, 0.6354], ["Tm", 0.4247, 0.3451, 0.7922], ["O", 0.616, 0.6248, 0.4538], ["O", 0.9471, 0.7106, 0.7341], ["O", 0.4743, 0.3269, 0.6579], ["O", 0.404, 0.3653, 0.8608], ["Tm", 0.1789, 0.0015, 0.6928], ["O", 0.3746, 0.0087, 0.7179], ["O", 0.1609, 0.5301, 0.9687], ["O", 0.9333, 0.0144, 0.4721], ["O", 0.7971, 0.5867, 0.8453], ["Nb", 0.8837, 0.0935, 0.524], ["O", 0.6913, 0.6156, 0.6318], ["O", 0.0052, 0.4828, 0.6008], ["O", 0.7853, 0.2606, 0.7125], ["Nb", 0.2601, 0.7849, 0.5459], ["O", 0.525, 0.2843, 0.9467], ["Nb", 0.6479, 0.3009, 0.6715], ["Tm", 0.9125, 0.7162, 0.8771], ["O", 0.5261, 0.9152, 0.8969], ["O", 0.9001, 0.0736, 0.7975], ["O", 0.3585, 0.389, 0.9872], ["O", 0.4044, 0.7858, 0.5757], ["O", 0.6905, 0.0272, 0.7556], ["O", 0.0723, 0.849, 0.8801], ["O", 0.815, 0.4382, 0.5538], ["Nb", 0.0578, 0.6859, 0.6896], ["O", 0.4026, 0.404, 0.5809], ["O", 0.1997, 0.942, 0.5438], ["O", 0.4984, 0.5662, 0.9141], ["O", 0.201, 0.4514, 0.5416], ["O", 0.7426, 0.1757, 0.4816], ["O", 0.8208, 0.4921, 0.9626], ["Nb", 0.382, 0.2339, 0.6127], ["O", 0.8689, 0.8799, 0.9874], ["O", 0.4338, 0.4889, 0.4853], ["O", 0.6825, 0.7403, 0.7632], ["O", 0.2988, 0.7619, 0.8994], ["Nb", 0.9043, 0.9289, 0.6529], ["O", 0.8572, 0.6722, 0.5681], ["Tm", 0.0064, 0.4091, 0.5347], ["O", 0.4124, 0.6222, 0.7536], ["Nb", 0.5959, 0.1325, 0.5231], ["O", 0.1578, 0.5398, 0.6778], ["O", 0.1676, 0.6922, 0.581], ["O", 0.153, 0.1945, 0.7059], ["Nb", 0.9745, 0.9974, 0.8453], ["O", 0.6169, 0.7142, 0.5635], ["O", 0.9998, 0.5279, 0.8908], ["Nb", 0.7273, 0.462, 0.8168], ["Tm", 0.5624, 0.9341, 0.7065], ["O", 0.6739, 0.0817, 0.8466], ["O", 0.7595, 0.8702, 0.61], ["O", 0.7349, 0.3607, 0.6276], ["Nb", 0.9959, 0.5018, 0.9462], ["O", 0.0221, 0.5207, 0.4813], ["O", 0.4749, 0.7778, 0.963], ["O", 0.5495, 0.7188, 0.686], ["O", 0.1203, 0.1309, 0.9865], ["Nb", 0.5365, 0.7234, 0.6205], ["Nb", 0.5204, 0.4014, 0.8997], ["Nb", 0.5252, 0.7111, 0.7847], ["O", 0.9711, 0.9648, 0.7072], ["Nb", 0.8736, 0.402, 0.7294], ["O", 0.5691, 0.5082, 0.8018], ["Nb", 0.6896, 0.9715, 0.8978], ["Tm", 0.2272, 0.5186, 0.6076], ["O", 0.5239, 0.1447, 0.586], ["O", 0.376, 0.8796, 0.4484], ["O", 0.1271, 0.07, 0.8646], ["O", 0.8728, 0.0314, 0.8891], ["O", 0.6252, 0.4523, 0.7037], ["O", 0.0425, 0.3943, 0.7379], ["O", 0.8233, 0.3156, 0.7967]]}, "structure_after_r2scan": {"lattice_angstrom": [[10.88, 0.0, 0.0], [0.0, 10.88, 0.0], [0.0, 0.0, 31.251]], "sites_fractional": [["Si", 0.0165, 0.029, 0.4277], ["Si", 0.2254, 0.2275, 0.4301], ["Si", 0.9733, 0.4736, 0.4348], ["Si", 0.2772, 0.7695, 0.4376], ["Si", 0.4774, 0.9809, 0.4315], ["Si", 0.7774, 0.2572, 0.4359], ["Si", 0.5114, 0.5236, 0.4395], ["Si", 0.7222, 0.7269, 0.4399], ["Si", 0.1207, 0.3772, 0.3907], ["Si", 0.3723, 0.1235, 0.3896], ["Si", 0.123, 0.8675, 0.395], ["Si", 0.3757, 0.6255, 0.3927], ["Si", 0.6211, 0.3712, 0.3988], ["Si", 0.8745, 0.1296, 0.3856], ["Si", 0.6265, 0.872, 0.3935], ["Si", 0.8656, 0.6215, 0.3951], ["Si", 0.0021, 0.2543, 0.3452], ["Si", 0.2454, 0.9944, 0.3482], ["Si", 0.9959, 0.7453, 0.3504], ["Si", 0.2502, 0.5011, 0.3487], ["Si", 0.5017, 0.2514, 0.3496], ["Si", 0.7471, 0.9966, 0.3478], ["Si", 0.5007, 0.7498, 0.3483], ["Si", 0.7444, 0.4956, 0.3502], ["Si", 0.125, 0.125, 0.3046], ["Si", 0.375, 0.375, 0.3046], ["Si", 0.125, 0.625, 0.3046], ["Si", 0.375, 0.875, 0.3046], ["Si", 0.625, 0.125, 0.3046], ["Si", 0.875, 0.375, 0.3046], ["Si", 0.625, 0.625, 0.3046], ["Si", 0.875, 0.875, 0.3046], ["Si", 0.0, 0.0, 0.2611], ["Si", 0.25, 0.25, 0.2611], ["Si", 0.0, 0.5, 0.2611], ["Si", 0.25, 0.75, 0.2611], ["Si", 0.5, 0.0, 0.2611], ["Si", 0.75, 0.25, 0.2611], ["Si", 0.5, 0.5, 0.2611], ["Si", 0.75, 0.75, 0.2611], ["Si", 0.125, 0.375, 0.2176], ["Si", 0.375, 0.125, 0.2176], ["Si", 0.125, 0.875, 0.2176], ["Si", 0.375, 0.625, 0.2176], ["Si", 0.625, 0.375, 0.2176], ["Si", 0.875, 0.125, 0.2176], ["Si", 0.625, 0.875, 0.2176], ["Si", 0.875, 0.625, 0.2176], ["Si", 0.0, 0.25, 0.1741], ["Si", 0.25, 0.0, 0.1741], ["Si", 0.0, 0.75, 0.1741], ["Si", 0.25, 0.5, 0.1741], ["Si", 0.5, 0.25, 0.1741], ["Si", 0.75, 0.0, 0.1741], ["Si", 0.5, 0.75, 0.1741], ["Si", 0.75, 0.5, 0.1741], ["Si", 0.125, 0.125, 0.1305], ["Si", 0.375, 0.375, 0.1305], ["Si", 0.125, 0.625, 0.1305], ["Si", 0.375, 0.875, 0.1305], ["Si", 0.625, 0.125, 0.1305], ["Si", 0.875, 0.375, 0.1305], ["Si", 0.625, 0.625, 0.1305], ["Si", 0.875, 0.875, 0.1305], ["Si", 0.001, 0.9997, 0.084], ["Si", 0.2587, 0.2415, 0.0877], ["Si", 0.0015, 0.4993, 0.0886], ["Si", 0.2475, 0.7536, 0.0852], ["Si", 0.4981, 0.0037, 0.0848], ["Si", 0.7495, 0.2498, 0.0852], ["Si", 0.5007, 0.4987, 0.0875], ["Si", 0.7491, 0.7535, 0.0894], ["Si", 0.1291, 0.3683, 0.0498], ["Si", 0.3794, 0.1276, 0.036], ["Si", 0.1264, 0.8745, 0.0366], ["Si", 0.3748, 0.6244, 0.0449], ["Si", 0.6266, 0.3786, 0.0416], ["Si", 0.8763, 0.1306, 0.0398], ["Si", 0.6284, 0.8776, 0.0445], ["Si", 0.8791, 0.632, 0.0481], ["Si", 0.0303, 0.2393, 0.0009], ["Si", 0.2278, 0.026, 0.9929], ["Si", 0.9678, 0.7676, 0.9978], ["Si", 0.2574, 0.4816, 0.0062], ["Si", 0.4753, 0.2928, 0.9957], ["Si", 0.7692, 0.9812, 0.9998], ["Si", 0.5298, 0.7231, 0.0059], ["Si", 0.7431, 0.5283, 0.0046], ["O", 0.1854, 0.7914, 0.6912], ["O", 0.8843, 0.3552, 0.4529], ["O", 0.5212, 0.7132, 0.8433], ["O", 0.2918, 0.0962, 0.6314], ["O", 0.8257, 0.0668, 0.6337], ["Nb", 0.3528, 0.3716, 0.5207], ["O", 0.269, 0.9861, 0.9439], ["O", 0.4752, 0.8646, 0.7706], ["O", 0.882, 0.4942, 0.6779], ["O", 0.2383, 0.3338, 0.6398], ["Tm", 0.7516, 0.6503, 0.6982], ["Tm", 0.1513, 0.0807, 0.5793], ["O", 0.9269, 0.8407, 0.821], ["O", 0.5985, 0.2494, 0.7799], ["Nb", 0.4687, 0.7417, 0.9013], ["O", 0.6803, 0.3763, 0.8701], ["Tm", 0.8608, 0.8835, 0.7553], ["Nb", 0.8376, 0.5095, 0.6015], ["Nb", 0.3405, 0.0043, 0.7765], ["O", 0.1236, 0.1241, 0.4438], ["O", 0.6391, 0.9572, 0.5483], ["O", 0.6369, 0.6268, 0.9905], ["O", 0.1817, 0.9746, 0.7645], ["O", 0.4132, 0.6022, 0.6289], ["O", 0.5089, 0.2665, 0.514], ["O", 0.2909, 0.2119, 0.5582], ["O", 0.7706, 0.8554, 0.6917], ["Nb", 0.7285, 0.1466, 0.7917], ["O", 0.3568, 0.1679, 0.7889], ["Tm", 0.4522, 0.5258, 0.6918], ["O", 0.6134, 0.1095, 0.6633], ["O", 0.3355, 0.3841, 0.7288], ["O", 0.0666, 0.9764, 0.63], ["O", 0.905, 0.9455, 0.5496], ["O", 0.5302, 0.0407, 0.4757], ["Nb", 0.6684, 0.0207, 0.6094], ["O", 0.2749, 0.2848, 0.4745], ["O", 0.3373, 0.9456, 0.8391], ["O", 0.0034, 0.3267, 0.9594], ["O", 0.0133, 0.193, 0.54], ["O", 0.7702, 0.7832, 0.4855], ["O", 0.8016, 0.5214, 0.758], ["Nb", 0.7655, 0.793, 0.5478], ["O", 0.9808, 0.6922, 0.9522], ["O", 0.2498, 0.7179, 0.4857], ["Nb", 0.2331, 0.9383, 0.8854], ["Nb", 0.1907, 0.3479, 0.6992], ["O", 0.7509, 0.1478, 0.5589], ["O", 0.7077, 0.0279, 0.9542], ["O", 0.9581, 0.7393, 0.6458], ["O", 0.7672, 0.818, 0.8962], ["O", 0.5482, 0.896, 0.6329], ["Tm", 0.4346, 0.3459, 0.79], ["O", 0.6168, 0.6247, 0.4527], ["O", 0.9538, 0.7042, 0.7322], ["O", 0.4789, 0.3184, 0.6547], ["O", 0.4195, 0.3578, 0.8593], ["Tm", 0.1861, 0.9955, 0.6908], ["O", 0.3817, 0.0039, 0.7157], ["O", 0.1646, 0.5291, 0.9685], ["O", 0.9337, 0.0084, 0.4704], ["O", 0.8128, 0.5895, 0.8421], ["Nb", 0.8862, 0.089, 0.5222], ["O", 0.6966, 0.6095, 0.6293], ["O", 0.0091, 0.4755, 0.5979], ["O", 0.7915, 0.2541, 0.7097], ["Nb", 0.2662, 0.78, 0.5439], ["O", 0.5312, 0.2833, 0.9464], ["Nb", 0.6521, 0.2932, 0.6699], ["Tm", 0.9289, 0.7157, 0.8773], ["O", 0.5392, 0.9084, 0.8959], ["O", 0.9052, 0.0685, 0.795], ["O", 0.3612, 0.3885, 0.9858], ["O", 0.4122, 0.7793, 0.5732], ["O", 0.6963, 0.0185, 0.7538], ["O", 0.0839, 0.8529, 0.8788], ["O", 0.8157, 0.4327, 0.5516], ["Nb", 0.0652, 0.6798, 0.688], ["O", 0.402, 0.3986, 0.5792], ["O", 0.2073, 0.9374, 0.5422], ["O", 0.5061, 0.5623, 0.9117], ["O", 0.2025, 0.4456, 0.5389], ["O", 0.7456, 0.1763, 0.4807], ["O", 0.8233, 0.4944, 0.9619], ["Nb", 0.3854, 0.2264, 0.6103], ["O", 0.872, 0.8785, 0.9861], ["O", 0.437, 0.4855, 0.4834], ["O", 0.6876, 0.7382, 0.7605], ["O", 0.3066, 0.7632, 0.8953], ["Nb", 0.9104, 0.9217, 0.6516], ["O", 0.8628, 0.666, 0.5662], ["Tm", 0.0076, 0.4057, 0.5307], ["O", 0.4233, 0.6084, 0.7536], ["Nb", 0.5991, 0.129, 0.5217], ["O", 0.1644, 0.5337, 0.6753], ["O", 0.1755, 0.6873, 0.5794], ["O", 0.1566, 0.1884, 0.7043], ["Nb", 0.9861, 0.9968, 0.843], ["O", 0.6236, 0.7094, 0.5611], ["O", 0.007, 0.5256, 0.8909], ["Nb", 0.7414, 0.461, 0.8165], ["Tm", 0.5687, 0.9233, 0.7048], ["O", 0.681, 0.077, 0.8444], ["O", 0.7659, 0.864, 0.6082], ["O", 0.7375, 0.353, 0.6258], ["Nb", 0.9993, 0.5009, 0.9465], ["O", 0.0251, 0.5246, 0.4791], ["O", 0.4719, 0.7729, 0.9617], ["O", 0.5543, 0.7116, 0.6838], ["O", 0.1227, 0.131, 0.9843], ["Nb", 0.541, 0.7169, 0.6177], ["Nb", 0.5328, 0.3973, 0.8988], ["Nb", 0.5328, 0.705, 0.7836], ["O", 0.979, 0.9592, 0.7056], ["Nb", 0.8786, 0.3954, 0.7281], ["O", 0.5831, 0.5042, 0.8016], ["Nb", 0.7009, 0.9693, 0.8966], ["Tm", 0.2296, 0.5103, 0.6049], ["O", 0.5264, 0.1355, 0.584], ["O", 0.3767, 0.8795, 0.4473], ["O", 0.1374, 0.0712, 0.8619], ["O", 0.8831, 0.0329, 0.8858], ["O", 0.628, 0.4451, 0.7015], ["O", 0.048, 0.3911, 0.7356], ["O", 0.8292, 0.3124, 0.7938]]}, "definitions": "The barrier for holes is the channel's valence edge less the insulator's, and that for electrons is the insulator's conduction edge less the channel's. By our own rule, the glass's valence edge passes over one filled level for every 20 anions, which in oxides usually puts it 0.2 to 0.7 eV under the highest, and with nitrogen can put it further. Its conduction edge passes over up to as many empty levels that are spread over fewer than ten atoms.", "notes_on_the_results": {"why_null": "Most of this design's stacks have no gap, so charge can cross their interfaces and pin the line-up. The mean barriers are left null, as are those of each stack with no gap."}, "run_times": ["r²SCAN and HSE06 on the channel's crystal in our DFT code (8 atoms): 26 s on 16 vCPUs (Intel Xeon).", "melt, quench and vibrations of the glass with PET-MAD, 6 runs (96 atoms): 932 to 2,801 s each on 4 vCPUs (AMD EPYC, Intel Xeon).", "r²SCAN relaxation of the glass in our DFT code, 6 runs (96 atoms): 214 to 690 s each on 16 vCPUs (AMD EPYC, Intel Xeon).", "levels of the glass in our DFT code, once with HSE06 and twice with dielectric-dependent PBE0, 6 runs (96 atoms): 228 to 681 s each on 16 vCPUs (AMD EPYC).", "melt and quench of the insulator on the channel with PET-MAD, 10 runs (213 atoms): 555 to 1,135 s each on 16 vCPUs (AMD EPYC, Intel Xeon).", "r²SCAN relaxation of the stack in our DFT code, 10 runs (213 atoms): 129 to 324 s each on 16 vCPUs (AMD EPYC, Intel Xeon)."]}